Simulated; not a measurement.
{"formula": "BaMg2InGa", "space_group": "I4mm", "property": "surface energy and work function", "of": {"face": "(1 0 1)", "terminations": ["Ba, with Mg at 1.07 Å beneath it as cut", "Mg, with Ga at 0.56 Å beneath it as cut"]}, "method": {"name": "r²SCAN on a slab", "program": "dft", "known_error": "In our r²SCAN tests, work functions were 0.2 eV too low on average and up to 0.7 (37 faces of 16 crystals), and five elements' mean surface energies within 21% of measurement; compounds' are untested."}, "notes": ["The surface stress is rough: in our test on one face of a metal, it went from 0.8 to 1.9 N/m with the mesh and the thickness.", "The cut breaks 12.8 Ba–Mg (3.76 to 3.96 Å), 6.4 Ba–Ga (3.66 Å), 6.4 Ba–In (3.66 Å), 6.4 Mg–Mg (3.39 Å), 3.2 Mg–Ga (2.84 Å) and 3.2 Mg–In (2.99 Å) bonds per nm², for the two new faces together.", "The slab's two sides differ, so its energy and stress are their means, and any pair of numbers is in the order of the terminations.", "The slab is bare and stoichiometric. A learned potential (PET-OMat) chose its cut and starting positions, from which r²SCAN relaxed it, with its middle held. A reconstruction may have been missed, and no other thickness was tried."], "structure": {"cell": {"a": 4.798, "c": 12.089}, "sites": [["Ba", "2a", 0, 0, 0], ["Mg", "4b", 0, 0.5, 0.2392], ["In", "2a", 0, 0, 0.387], ["Ga", "2a", 0, 0, 0.6139]], "relaxed_in": "r²SCAN", "starting_structure": "a calculated one from the Open Quantum Materials Database", "slab": {"atoms": 20, "thickness_A": 17.8, "surface_cell": {"a": 4.8, "b": 6.93, "gamma": 110.2}}}, "values": {"mean_surface_energy_J_per_m2": 0.83, "work_function_eV": [2.11, 3.78], "mean_tensile_surface_stress_averaged_over_directions_N_per_m": 0.0, "outer_atoms_move_out_from_slab_middle_A": [{"Ba": -0.2}, {"Mg": -0.27}]}, "ground_state": {"method": "r²SCAN", "program": "dft", "energy_above_hull_meV_per_atom": 3, "magnetic_order": "none"}, "notes_on_the_results": {"notes": ["Another cut of this face gives 0.81 J/m², as the mean of its two sides."]}, "run_times": {"this_property": ["The learned potential PET-OMat, first guess at the structure, which DFT may not use (5 atoms): 11 s on 4 vCPUs (AMD EPYC).", "The learned potential PET-OMat, screening and relaxations of candidate slabs, 3 runs (at most 112 atoms): from 36 s (1 face) to 3.5 min (12 faces) on 16 vCPUs (AMD EPYC), summing to 5.0 min.", "r²SCAN relaxation in a fixed cell, 5 runs (cell with vacuum): from 16 s (15 atoms, 64 k-points, 4 steps) to 82 s (25 atoms, 32 k-points, 4 steps) on 16 vCPUs, summing to 4.7 min.", "r²SCAN single point, 7 runs: from 16 s (15 atoms, 144 k-points, cell with vacuum) to 87 s (40 atoms, 48 k-points, cell with vacuum) on 16 vCPUs (AMD EPYC), summing to 5.5 min.", "r²SCAN single point, 3 runs (5 atoms): from 1.7 min to 3.0 min (both of those: 1,584 k-points) on 4 vCPUs (Intel Xeon), summing to 7.1 min.", "Together these used 4.5 vCPU-hours.", "These runs were for 5 cuts of its faces together."]}}